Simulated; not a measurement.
{"material": "amorphous SiO₂/largely crystalline HfO₂ with an oxide layer of 50% W and 50% Zr", "family": "dipole layers between amorphous silica and largely crystalline hafnia", "design": {"dopant": "W", "codopant": "Zr", "share": 50}, "added_cations_1e14_per_cm2": {"W": 3.63, "Zr": 3.63}, "method": "Learned potentials made this structure. NEP89 quenched the two films, and PET-MAD relaxed them, and then, with every mass set to 25 u, melted the middle of the stack at 5000 K, held it at 3200 K for 4.5 ps, cooled it to 1400 K in 9 ps and then to 100 K, and relaxed it. r²SCAN at 500 eV (PAW, Γ point, dipole correction) then relaxed it for up to 12 steps, towards 0.12 eV/Å. Atoms tagged 0 stayed where the potentials put them, and those tagged 2 moved as one body. The undoped stacks' and crystalline oxides' values were calculated beforehand in the DFT code, with the same PAW files. A threshold shift is the vacuum step of a blank, which is the same stack with a layer of HfO₂, less this stack's.", "check_against_measurements": "This method missed its check: for six elements, differences between mean shifts were 0.32 V off, where 0.25 was allowed and predicting no change gives 0.44. That supports a large change's direction, and not its size. The other quantities are unchecked. No measured shift was compared for W. No measured shift was compared for Zr.", "limits": "There is no silicon channel, gate metal or fixed charge, and the layer was put at the interface by hand. The potentials have no explicit long-range electrostatics. PET-MAD's energies favour large dipoles more than r²SCAN's do, so it probably exaggerates differences between layers. The slab's free faces can set its gap. The melt's height is fixed by an assumed volume for each oxide, which the added thickness mostly repeats.", "note": "This is one small glass. Its step scatters from glass to glass by 0.6 to 1.2 V, depending on the layer, so only the mean of many is a prediction. A state's shares are as the DFT code divides it among the atoms, and another division would give other shares.", "zero_of_the_shifts": "The blank only adds HfO₂ to HfO₂, which should shift nothing, yet its vacuum step lies 0.26 ± 0.05 V from that of the stack with no layer, for an unknown cause. So the zero of these shifts is unsure by about that much, and those from the blank were mostly more negative than the measured ones. This layer's mean shift is negative from the blank and positive from the stack with no layer, so the calculation doesn't show which way it moves a threshold.", "threshold_shift_of_all_cells_V": {"mean": -0.053, "standard_error": 0.065, "cells": 128, "mean_from_the_stack_with_no_layer": 0.211}, "r2SCAN": {"vacuum_step_hafnia_less_silica_eV": -0.188, "slab_gap_eV": 2.324, "highest_filled_state_shares": {"O": 0.95, "Si": 0.0, "Hf": 0.05, "W": 0.0, "Zr": 0.0}, "lowest_empty_state_shares": {"O": 0.43, "Si": 0.01, "Hf": 0.01, "W": 0.54, "Zr": 0.01}, "threshold_shift_V": -1.234, "largest_force_left_eV_per_angstrom": 0.093, "dopants": {"W": {"effective_coordination_number": 4.44, "oxygen_bond_angstrom": 1.826, "share_of_its_oxygens_on_Si": 0.11, "share_of_its_oxygens_on_Hf": 0.61}, "Zr": {"effective_coordination_number": 5.37, "oxygen_bond_angstrom": 2.111, "share_of_its_oxygens_on_Si": 0.06, "share_of_its_oxygens_on_Hf": 0.53}}, "Si_O_Si_bridges": 45, "oxygens_on_one_Si": 6, "O_O_bonds": 0}, "structure_from_the_learned_potentials": {"cell_angstrom": [10.5, 10.5, 30.0], "elements": "O O Si O O O O O O Si Si O Si Si Si O O O Si O O O Si O O O Si Si O O Si O O O Si O Si O O Si O O O O O Si O Si O Si Si O O Si Si Si O O O O O Si O O O O Si Si O O O O Hf Hf O Hf O O Hf O Hf O O Hf Hf O Hf O Hf O O O O O O Hf O O O O O Hf O Hf O O Hf Hf O O Hf O O O O O O O O O Hf O O O O Hf O O Hf Hf Hf O O Hf O Hf Hf O O O O O Hf O O W O O O O O Zr O O O O O W O Zr O O O Zr O O O O Zr W W O", "tags": "1000010001111101010001000001111010010001110111011001110010010001001010101112121211112221212222111111221111212121222121221211221211112222222211221111111111111111111111111111", "positions_angstrom": [[5.247, 4.452, 10.199], [2.27, 1.735, 8.424], [4.449, 5.534, 6.226], [8.019, 7.15, 5.233], [8.524, 3.012, 6.458], [1.979, 7.187, 10.527], [5.318, 6.712, 5.485], [0.569, 9.319, 8.674], [6.514, 10.289, 7.724], [2.669, 0.713, 9.647], [2.919, 7.472, 11.822], [5.813, 8.509, 9.746], [9.263, 0.048, 13.928], [3.689, 1.907, 12.205], [6.81, 8.898, 8.541], [6.661, 7.338, 17.284], [5.598, 1.404, 5.861], [8.325, 9.05, 9.169], [6.651, 0.181, 6.126], [6.735, 7.722, 7.431], [9.37, 0.597, 7.877], [4.886, 1.241, 13.127], [8.494, 4.187, 7.57], [1.124, 5.967, 8.349], [9.398, 8.479, 6.924], [2.342, 7.92, 7.202], [1.857, 1.486, 6.836], [9.859, 3.795, 10.242], [7.089, 2.358, 12.465], [1.97, 1.132, 18.132], [0.807, 1.374, 11.798], [7.057, 4.287, 8.271], [3.953, 6.142, 11.876], [2.818, 5.676, 6.132], [5.484, 4.293, 8.616], [2.151, 1.702, 12.705], [4.62, 2.615, 6.358], [8.17, 0.663, 5.689], [8.886, 5.684, 7.154], [5.51, 8.924, 11.266], [1.415, 0.381, 10.649], [6.184, 10.367, 11.486], [1.88, 10.378, 6.604], [3.932, 8.743, 11.601], [0.26, 2.63, 10.914], [1.467, 5.787, 9.892], [4.791, 5.529, 7.821], [3.931, 4.692, 11.105], [7.611, 0.115, 13.599], [1.972, 9.331, 7.837], [1.638, 6.504, 6.882], [8.516, 3.942, 11.135], [3.899, 3.541, 12.248], [7.961, 3.71, 12.642], [9.27, 1.555, 6.554], [6.573, 7.714, 5.811], [2.638, 4.681, 10.141], [0.367, 1.914, 6.277], [4.869, 4.063, 5.626], [9.923, 6.689, 15.634], [4.868, 2.918, 7.96], [9.285, 6.987, 6.272], [3.149, 9.836, 8.829], [0.858, 4.29, 17.195], [9.59, 3.572, 8.598], [6.321, 9.27, 5.339], [6.478, 0.894, 12.726], [9.541, 9.507, 8.18], [3.789, 1.378, 10.645], [3.066, 2.214, 6.039], [0.107, 5.215, 10.519], [0.346, 6.641, 5.881], [3.66, 9.294, 20.795], [0.321, 8.435, 19.008], [1.856, 9.407, 19.88], [3.103, 0.808, 23.229], [10.207, 5.924, 21.128], [8.353, 9.899, 22.751], [4.892, 4.899, 20.544], [6.602, 7.494, 24.764], [8.471, 0.876, 17.127], [9.061, 2.904, 16.969], [8.54, 9.064, 16.466], [5.786, 8.686, 18.545], [10.102, 6.055, 23.241], [3.099, 4.681, 24.714], [8.356, 3.39, 24.337], [3.15, 5.904, 21.239], [4.854, 8.642, 24.335], [6.615, 5.931, 21.066], [1.354, 7.171, 22.948], [4.851, 1.926, 22.944], [4.853, 7.173, 22.946], [3.101, 9.932, 24.697], [1.293, 8.559, 17.209], [8.412, 6.686, 20.47], [1.996, 7.64, 13.107], [4.669, 10.271, 19.432], [4.75, 6.238, 14.428], [1.169, 3.075, 19.892], [10.101, 7.493, 24.763], [3.103, 6.054, 23.241], [9.679, 10.309, 18.656], [1.291, 1.068, 20.145], [6.683, 1.656, 16.194], [10.048, 0.74, 21.077], [6.602, 6.058, 23.238], [0.971, 8.131, 14.75], [10.107, 2.241, 24.757], [4.668, 2.362, 17.888], [8.353, 8.645, 24.336], [8.783, 4.842, 19.403], [8.358, 4.65, 22.758], [1.357, 1.925, 22.939], [1.348, 9.897, 22.75], [9.623, 8.412, 20.656], [6.605, 9.937, 24.707], [1.85, 9.846, 15.074], [4.858, 9.898, 22.751], [10.108, 4.683, 24.715], [1.472, 5.038, 20.556], [3.103, 2.238, 24.764], [6.807, 0.642, 21.065], [3.974, 8.647, 17.268], [4.848, 4.647, 22.758], [4.852, 3.39, 24.339], [9.15, 7.222, 18.352], [6.603, 4.684, 24.709], [5.838, 1.492, 19.537], [8.431, 10.067, 20.427], [2.656, 10.163, 16.788], [7.594, 2.267, 18.77], [8.351, 7.174, 22.946], [10.105, 0.806, 23.231], [6.603, 2.244, 24.76], [1.353, 8.641, 24.335], [6.603, 0.808, 23.232], [3.105, 7.491, 24.767], [10.102, 9.935, 24.706], [8.354, 1.925, 22.944], [1.227, 4.506, 14.502], [3.017, 0.796, 21.117], [1.356, 3.39, 24.337], [1.353, 4.646, 22.756], [10.098, 0.838, 12.727], [8.398, 7.336, 16.651], [1.423, 6.655, 19.102], [5.288, 3.025, 20.572], [6.236, 7.861, 12.331], [8.922, 3.86, 13.907], [7.408, 7.022, 14.763], [10.079, 4.43, 15.606], [6.982, 10.394, 18.351], [6.819, 4.969, 12.822], [9.839, 9.04, 13.967], [5.054, 3.596, 15.009], [4.378, 7.728, 19.699], [6.244, 6.508, 13.572], [3.547, 5.12, 17.055], [2.828, 6.933, 17.582], [4.238, 0.511, 15.78], [9.409, 0.781, 15.368], [8.213, 5.203, 16.689], [2.388, 3.297, 17.926], [6.235, 4.607, 18.562], [2.94, 2.818, 15.994], [7.191, 8.359, 20.015], [2.284, 6.73, 15.659], [3.098, 4.77, 15.141], [4.939, 2.148, 16.085], [7.872, 4.052, 18.142], [3.206, 4.456, 19.388]]}, "structure_after_r2SCAN": {"cell_angstrom": [10.5, 10.5, 30.0], "elements": "O O Si O O O O O O Si Si O Si Si Si O O O Si O O O Si O O O Si Si O O Si O O O Si O Si O O Si O O O O O Si O Si O Si Si O O Si Si Si O O O O O Si O O O O Si Si O O O O Hf Hf O Hf O O Hf O Hf O O Hf Hf O Hf O Hf O O O O O O Hf O O O O O Hf O Hf O O Hf Hf O O Hf O O O O O O O O O Hf O O O O Hf O O Hf Hf Hf O O Hf O Hf Hf O O O O O Hf O O W O O O O O Zr O O O O O W O Zr O O O Zr O O O O Zr W W O", "tags": "1000010001111101010001000001111010010001110111011001110010010001001010101112121211112221212222111111221111212121222121221211221211112222222211221111111111111111111111111111", "positions_angstrom": [[5.235, 4.424, 10.195], [2.27, 1.735, 8.424], [4.449, 5.534, 6.226], [8.019, 7.15, 5.233], [8.524, 3.012, 6.458], [1.982, 7.187, 10.461], [5.318, 6.712, 5.485], [0.569, 9.319, 8.674], [6.514, 10.289, 7.724], [2.666, 0.71, 9.64], [2.896, 7.477, 11.767], [5.764, 8.499, 9.687], [9.23, 0.028, 13.801], [3.646, 1.899, 12.188], [6.81, 8.898, 8.541], [6.573, 7.353, 17.054], [5.598, 1.404, 5.861], [8.321, 9.053, 9.168], [6.651, 0.181, 6.126], [6.735, 7.722, 7.431], [9.37, 0.597, 7.877], [4.849, 1.23, 13.111], [8.494, 4.187, 7.57], [1.124, 5.967, 8.349], [9.398, 8.479, 6.924], [2.342, 7.92, 7.202], [1.857, 1.486, 6.836], [9.855, 3.798, 10.229], [7.009, 2.339, 12.316], [1.964, 1.157, 17.884], [0.784, 1.371, 11.751], [7.057, 4.287, 8.271], [3.946, 6.143, 11.813], [2.818, 5.676, 6.132], [5.484, 4.293, 8.616], [2.117, 1.68, 12.673], [4.62, 2.615, 6.358], [8.17, 0.663, 5.689], [8.886, 5.684, 7.154], [5.447, 8.935, 11.195], [1.404, 0.374, 10.614], [6.095, 10.387, 11.393], [1.88, 10.378, 6.604], [3.876, 8.763, 11.537], [0.273, 2.641, 10.87], [1.454, 5.778, 9.884], [4.791, 5.529, 7.821], [3.905, 4.683, 11.068], [7.58, 0.085, 13.468], [1.972, 9.331, 7.837], [1.638, 6.504, 6.882], [8.477, 3.929, 11.049], [3.81, 3.548, 12.224], [7.86, 3.697, 12.526], [9.27, 1.555, 6.554], [6.573, 7.714, 5.811], [2.621, 4.662, 10.101], [0.367, 1.914, 6.277], [4.869, 4.063, 5.626], [9.846, 6.652, 15.454], [4.868, 2.918, 7.96], [9.285, 6.987, 6.272], [3.149, 9.836, 8.829], [0.927, 4.342, 16.954], [9.59, 3.572, 8.598], [6.321, 9.27, 5.339], [6.438, 0.88, 12.641], [9.541, 9.507, 8.18], [3.778, 1.391, 10.63], [3.066, 2.214, 6.039], [0.099, 5.215, 10.522], [0.346, 6.641, 5.881], [3.591, 9.352, 20.541], [0.244, 8.494, 18.738], [1.806, 9.468, 19.558], [3.022, 0.899, 22.93], [10.129, 6.005, 20.843], [8.272, 9.991, 22.451], [4.791, 5.048, 20.236], [6.521, 7.586, 24.465], [8.391, 0.944, 16.928], [9.033, 2.951, 16.808], [8.45, 9.056, 16.215], [5.705, 8.714, 18.313], [10.022, 6.147, 22.941], [3.018, 4.773, 24.415], [8.275, 3.482, 24.038], [3.044, 5.957, 20.946], [4.773, 8.734, 24.036], [6.529, 5.991, 20.782], [1.273, 7.263, 22.649], [4.771, 2.018, 22.645], [4.772, 7.265, 22.647], [3.02, 10.023, 24.398], [1.125, 8.53, 16.893], [8.334, 6.762, 20.223], [1.964, 7.595, 13.025], [4.536, 10.31, 19.088], [4.699, 6.243, 14.306], [1.335, 3.146, 19.618], [10.02, 7.585, 24.464], [3.022, 6.146, 22.942], [9.589, 10.375, 18.381], [1.259, 1.133, 19.863], [6.634, 1.649, 15.882], [9.979, 0.844, 20.765], [6.521, 6.149, 22.938], [0.926, 8.126, 14.672], [10.026, 2.333, 24.458], [4.654, 2.446, 17.544], [8.272, 8.737, 24.036], [8.663, 4.868, 19.185], [8.277, 4.741, 22.458], [1.276, 2.017, 22.639], [1.268, 9.989, 22.451], [9.557, 8.501, 20.381], [6.524, 10.029, 24.408], [1.916, 9.801, 14.884], [4.777, 9.99, 22.452], [10.027, 4.775, 24.416], [1.372, 5.128, 20.249], [3.022, 2.329, 24.465], [6.702, 0.753, 20.773], [3.821, 8.42, 17.142], [4.768, 4.739, 22.459], [4.771, 3.482, 24.04], [9.059, 7.239, 18.125], [6.522, 4.776, 24.41], [5.67, 1.553, 19.281], [8.351, 10.151, 20.152], [2.625, 10.048, 16.654], [7.415, 2.332, 18.498], [8.271, 7.266, 22.647], [10.024, 0.898, 22.932], [6.522, 2.336, 24.461], [1.272, 8.733, 24.036], [6.522, 0.9, 22.933], [3.024, 7.583, 24.467], [10.021, 10.027, 24.406], [8.273, 2.017, 22.645], [1.101, 4.359, 14.23], [2.98, 0.863, 20.823], [1.275, 3.482, 24.037], [1.272, 4.738, 22.456], [10.037, 0.835, 12.602], [8.31, 7.336, 16.431], [1.265, 6.723, 18.856], [4.931, 3.127, 20.156], [6.19, 7.873, 12.215], [8.8, 3.845, 13.792], [7.374, 6.982, 14.551], [10.028, 4.421, 15.416], [6.896, 10.439, 18.119], [6.71, 4.938, 12.651], [9.822, 9.033, 13.827], [4.986, 3.527, 14.682], [4.449, 7.798, 19.637], [6.162, 6.483, 13.411], [3.626, 4.973, 16.611], [2.716, 6.647, 17.346], [4.243, 0.367, 15.73], [9.378, 0.8, 15.209], [8.085, 5.208, 16.448], [2.456, 3.317, 17.632], [6.129, 4.742, 18.344], [2.883, 2.706, 15.668], [7.139, 8.429, 19.753], [2.138, 6.554, 15.44], [3.012, 4.649, 14.774], [4.877, 2.082, 15.764], [7.734, 4.115, 17.914], [3.089, 4.899, 18.871]]}, "run_times": ["melt and quench of 2 cells with the learned potential PET-MAD, 64 runs (172 atoms): 2,809 to 6,011 s each on 4 vCPUs (AMD EPYC, Intel Xeon).", "r²SCAN relaxation, 128 runs (172 atoms): 131 to 934 s each on 16 vCPUs (AMD EPYC, Intel Xeon).", "HSE06 single point, 4 runs (172 atoms): 763 to 1,164 s each on 16 vCPUs (Intel Xeon)."]}